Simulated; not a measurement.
{"formula": "Ag3NpSe4", "space_group": "C2/m", "property": "Bader charges", "method": {"name": "r²SCAN, with Bader's analysis of the density", "program": "our DFT code", "known_error": "In our tests on over 100 crystals, our DFT code's and VASP's mean charges of an element differed by 0.01 e in the median, and by about 0.3 e at most, in perchlorates, where our DFT code's match a calculation with all the electrons."}, "notes": ["Sites are numbered by element in the order of the structure's list, and are given only where an element's atoms differ by 0.05 e or more.", "A Bader charge is not an oxidation state: in a salt it's usually smaller, and in an alloy it also counts how the atoms share the space.", "Our own script averages the atoms' charges, and gives any maximum of the density on a bond between two like atoms of a non-metal or metalloid to those atoms.", "Electrons between the atoms, as in an electride, count as an atom's unless the density has a maximum there.", "The values leave out spin–orbit coupling.", "The remaining notes are on the crystal's structure and ground state.", "A partly filled 5f shell has several states in r²SCAN, and a calculation can end in one that is up to 0.1 eV per atom above the lowest, with another gap and another ranking of the magnetic orders.", "The ground state's moments on neptunium are the spins alone, without the orbital moments that spin–orbit coupling brings. The real moments on neptunium, and their order, may be quite different, or they may vanish.", "r²SCAN puts the filled 5f levels of neptunium too high and the empty ones too low, which can close a gap, and then makes its magnetic order unreliable.", "r²SCAN can give a metal moments that are too large, or that the real one lacks, and can choose the wrong order."], "caution": "The crystal's structure or ground state is in some doubt; see the notes after the results.", "values": {"mean_charges_e": {"Ag": 0.41, "Np": 1.88, "Se": -0.78}, "charges_of_unlike_sites_e": {"Ag1": 0.45, "Ag2": 0.39, "Se1": -0.84, "Se2": -0.72}, "mean_basin_volumes_Å3": {"Ag": 19.4, "Np": 20.3, "Se": 26.5}}, "structure": {"cell": {"a": 11.101, "b": 7.935, "c": 4.197, "beta": 94.63}, "sites": [["Ag", "2a", 0, 0, 0], ["Ag", "4f", 0.25, 0.25, 0.5], ["Np", "2b", 0, 0.5, 0], ["Se", "4h", 0, 0.2532, 0.5], ["Se", "4i", 0.2471, 0, 0.9233]], "relaxed_in": "r²SCAN", "starting_structure": "a calculated one from the Alexandria database"}, "ground_state": {"method": "r²SCAN", "program": "our DFT code", "energy_above_hull_meV_per_atom": 41, "magnetic_order": "ferromagnetic", "kind_of_order_is_decided_in_this_method": false}, "notes_on_the_results": {"notes": ["The remaining notes are on the crystal's structure and ground state.", "The magnetic order is undecided, since the lowest states are too close to rank with confidence."]}, "run_times": {"this_property": ["Our DFT code, r²SCAN single point with Bader charges, with its SCF unconverged (16 atoms, 280 k-points, spin-polarised): 18 min on 16 vCPUs (Intel Xeon).", "Our DFT code, r²SCAN single point with Bader charges (16 atoms, 280 k-points, spin-polarised): 25 min on 32 vCPUs (Intel Xeon).", "Together these used 18 vCPU-hours."]}}